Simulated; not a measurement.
{"formula": "LiLaAmSbO6", "space_group": "P-1", "property": "band gap", "method": {"name": "HSE06, without phonons or spin–orbit coupling", "program": "our DFT code", "known_error": "We have no test on such magnets, and in our tests on four magnetic dioxides of actinides HSE06 missed the measured gap by 0.3 eV on average."}, "notes": ["The least direct gap is taken within one spin.", "With americium this gap may depend on the code: in our one test, of its diiodide, VASP's was 0.4 eV narrower than our DFT code's.", "HSE06 with spin–orbit coupling isn't set up here for magnets.", "Spin–orbit coupling, which is left out, splits a partly filled f shell, and may change this gap markedly.", "Coordinates of k are in the reciprocal axes of the conventional cell.", "The remaining notes are on the crystal's structure and ground state.", "Nearly all the compounds of Am from which the hull is built are copies of like elements' compounds, so a missing competing phase is likelier than usual.", "A partly filled 5f shell has several states in r²SCAN, and a calculation can end in one that is up to 0.1 eV per atom above the lowest, with another gap and another ranking of the magnetic orders. In our tests against measurement, r²SCAN bound trivalent americium too weakly, by about 0.8 eV for each Am atom, and tetravalent by 0.4. So it can make americium divalent where it really isn't.", "The ground state's moments on americium are the spins alone, without the orbital moments that spin–orbit coupling brings. In trivalent americium, the usual kind, the orbital moment cancels the spin, so americium may really have no moment.", "r²SCAN puts the filled 5f levels of americium too high and the empty ones too low, so the real gap may be much wider than r²SCAN's, as it was by 1.5 to 2 eV in our tests of three dioxides.", "The ground state's two gaps alone don't show whether spin–orbit coupling has inverted the bands.", "r²SCAN can choose the wrong magnetic order, or give one to a crystal that really has none."], "caution": "The crystal's structure or ground state is in some doubt; see the notes after the results.", "structure": {"cell": {"a": 5.58, "b": 5.739, "c": 7.898, "alpha": 89.88, "beta": 89.64, "gamma": 89.15}, "sites": [["Li", "1a", 0, 0, 0], ["Li", "1h", 0.5, 0.5, 0.5], ["La", "2i", 0.0098, 0.4504, 0.7512], ["Am", "2i", 0.4933, 0.9494, 0.7498], ["Sb", "1b", 0, 0, 0.5], ["Sb", "1e", 0.5, 0.5, 0], ["O", "2i", 0.0962, 0.9738, 0.2583], ["O", "2i", 0.1855, 0.7104, 0.5478], ["O", "2i", 0.2068, 0.6878, 0.9579], ["O", "2i", 0.2932, 0.1816, 0.5462], ["O", "2i", 0.3206, 0.2071, 0.9542], ["O", "2i", 0.4164, 0.4681, 0.2429]], "relaxed_in": "r²SCAN", "starting_structure": "a guess, made by putting other elements into another crystal's structure, with its cell estimated from like compounds, by learned potentials and a fit to DFT's volumes"}, "values": {"band_gap_eV": 3.16, "gap_type": "indirect, but nearly direct", "valence_top_at": "zone-boundary point k = (0.5, 0, 0)", "conduction_bottom_at": "zone-boundary point k = (0.5, 0.5, 0)", "least_direct_gap_eV": 3.19, "least_direct_gap_at": "zone-boundary point k = (0.5, 0.5, 0)", "band_gap_with_spin_orbit_eV": null}, "ground_state": {"method": "r²SCAN", "program": "our DFT code", "energy_above_hull_meV_per_atom": 27, "band_gap_eV": 0.53, "band_gap_with_spin_orbit_eV": 0.35, "magnetic_order": "ferromagnetic", "kind_of_order_is_decided_in_this_method": false}, "notes_on_the_results": {"notes": ["Both edges belong to the majority spin.", "The remaining notes are on the crystal's structure and ground state.", "The magnetic order is undecided, since the lowest states are too close to rank with confidence.", "The gap depends on the order: in r²SCAN and on the same k-points, another state, with opposed spins and no net moment, has a gap that is 0.08 eV wider."]}, "run_times": {"this_property": ["Our DFT code, HSE06 single point with band energies, 2 runs (20 atoms, 36 k-points, bands at 7 k-points, spin-polarised): 11 to 12 min each on 16 vCPUs (Intel Xeon).", "Our DFT code, PBEsol+U single point, 2 runs (20 atoms, 12 k-points, spin-polarised): 21 to 36 s each on 4 vCPUs (Intel Xeon).", "Our DFT code, PBEsol+U search for the lowest filling of the orbitals (20 atoms, 12 k-points, spin-polarised, light settings): 75 s on 4 vCPUs (Intel Xeon).", "Together these used 6.2 vCPU-hours."]}}